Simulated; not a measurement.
{"film": "Mo", "face": "Mo(321)", "precursor": "MoCl4", "co_reactants": ["Si2H6"], "about": "A calculated cycle of thermal atomic layer deposition (ALD), in growth on one face of the film itself, so it says nothing of nucleation on another material. Its values are calculated, and use a measurement only where they say so. The precursor and the process may never have been tried, and volatility wasn't calculated. * marks an adsorbed species, (g) a gas and (s) a solid. Formulas show which atoms are joined, and no multiple bonds.", "caveat": "In rev-vdW-DF2's tests of this slab with Cl, CO and an adatom, a finer k-mesh than the energies' moved an energy of adsorption by up to 0.02 eV (0.9%), a wider cell (where the site was the same) by 0.010 eV (0.5%), and more held layers by 0.007 eV (0.4%), where the percentages are of those energies' mean size.", "series": ["Thermal ALD on Mo(321) with Si2H6, in which the metal's precursor changes", "Thermal ALD on Mo(321) from MoCl4, in which the co-reactant changes", "Thermal ALD from MoCl4 and Si2H6, in which the film or its face changes"], "conditions": "MoCl4 at 10 Pa for 2 s, then Si2H6 at 100 Pa for 10 s, each followed by 5 s in vacuum. Single MoCl4 units are in equilibrium with larger molecules, which are taken to land as such units with no barrier.", "method": {"slab": "The slab was cut from the crystal at rev-vdW-DF2's lattice (a = 3.149 Å), and is 8.2 Å thick, with its lowest 45% of atoms held. It has narrow (110) terraces, between close-packed steps.", "dft": "Plane-wave PAW DFT in our DFT code. Each adsorbed fragment and each step was calculated alone on a slab about 11 to 14 Å wide. Learned potentials proposed poses and paths, and rev-vdW-DF2 gave the structures and the adsorbates' harmonic vibrations. r²SCAN+rVV10, optB88-vdW and RPBE are single points on those. optB88-vdW is close kin to rev-vdW-DF2, so their agreement shows little. RPBE has no dispersion, and can leave a molecule unbound on those structures, which acts as a false barrier to its landing, so its kinetics means little for bulky precursors.", "network": "The steps were listed by rule: the loss of each ligand, the scissions of small fragments, chosen transfers of H and of ligands, and the ways to volatile products. A step outside that list may be faster. A metal complex or silane that any of our cycles doses is taken only in the pose in which it lands, even where a step makes it on the face. Some have a form that is lower by 0.2 to about 2 eV, so such a step can be far too slow.", "rates": "Harmonic transition-state theory, on the adsorbates' own modes less a saddle's lowest, with those under 50 cm⁻¹ raised to that, and ideal gases with their full entropy. There's no tunnelling, and equivalent paths count once. Diffusion and a molecule's landing in its adsorbed state are assumed to have no barrier. An atom joins or leaves a solid, with no barrier, as a bare adatom. On a flat face a lone one usually lies well above the solid, so the last ligand may leave more easily at a real step or island. A metal atom can also do so with one of the face's O, as at a kink, and in a further run with one halogen. Either can give etching, which may or may not be real. Where DFT's layers of a compound film's own elements, or of Al or Zn, gather into islands, atoms also pass straight between those and the solids, which can speed etching as well as growth, though a step's values are a lone adatom's. Other atoms first have to leave theirs.", "simulation": "Our own mean-field rate equations, with 15 sites a nm² and nothing fitted to measurements, ran from the clean face for up to 100 cycles. Residues can go on building up for thousands, so even a growth that isn't marked as still changing may later fall, or stop. By-products never return, one with a metal, Si or B but no C or H leaves no faster than its vapour pressure in that functional allows (where it isn't also a reactant, and the calculated solids and 100 Pa of O2 can make it up; RPBE's is often many powers of ten above the others', and can give false etching), and the face keeps its structure. In a cycle, residues stay on top and block the face, and a solid that their chemical potentials favour is only noted. The precursor was also run by itself, on the steps that all its cycles on this face share, and once more with its metal's carbides, nitrides, oxides and phosphides free to grow and one atomic layer of the film within reach. Any carbon of its own can also become graphite, with no barrier, in a third such run, and in no other. In those three its own O, and its N except on a nitride, are crowded as its other fragments are. No other solid has a surface of its own, so the model can miss the growth of an oxide that ends a real window. The cycles ended sooner only where they repeated exactly, or were very slow to integrate. Any others are marked as still changing if their deposit varied by over 5% plus 0.005 atoms a nm² in the last 30, unless they swing. A swing's mean can depend on the time steps. Si or B that nothing takes up stays adsorbed, so its dose limits itself by assumption. Bare foreign adatoms that are under 1e-20 a site name no solid, unless the face also holds islands of them, or bare carbon chains.", "crowding": "A fragment's binding weakens as in DFT's layers of it, or of one with the same two or more atoms other than H, and steeply beyond the densest, which a small cell can make too sharp for a large ligand. Any other, and NH3, is raised by the layer's spreading pressure times its van der Waals footprint, and if it's volatile by at most its binding. Any attraction in DFT's layers is left out, unless single atoms gather into islands. A gas with a calculated vapour pressure counts as volatile above 1e-4 Pa, a sharp switch that can itself start or stop the growth. Only this cycle's own layers lend their curves, so another cycle on this face may crowd the same fragment differently. A molecule that may lie on top of the layer takes almost no room, so one that evaporates slowly can pile up past a layer. A metal complex's saddle is raised as its reactants are, and any other by the mean of its two sides. There are no hydrogen bonds between unlike species, so NH3 and H2O are hindered too much. In 5678 of our rev-vdW-DF2 calculations of a fragment or a saddle in a layer of another, made after this rule was chosen, the mean rise was 0.52 eV, and 0.80 eV by this rule, whose mean error was 0.50 eV (77% of the rises' mean size). 40% of those layers were of O, CO, Cl or F, and 75% on pure metals. A full layer can jam, since a step's products need their whole size in it, which can give a false lack of growth. Growth can be very sensitive to those sizes: making one residue 7% smaller cut one cycle's a hundredfold, and giving fragments that differ only in H their own sizes, in place of one, moved some onsets by over 200 K, in several functionals alike. The model also assumes that H crowds only H, that bare metal atoms crowd only each other, that a co-reactant's own O, N, halogen, Si, B, Al or Zn species crowd only each other (but for O beside a halide or oxide precursor), and that all the rest crowd each other. In DFT's layers those groups do crowd each other. The assumption stands in for a real layer's defects and for reactions on top of it, so the groups' amounts can add up to more than a real face holds. One further run has a single group."}, "checks_against_measurements": ["This model missed our pass mark against published processes (70% of each outcome right, and temperatures within 50 K, better than guessing their median and 75% in order). So did an earlier version, whose cases guided its changes. It ran at its own doses, on flat faces, and is fitted to no case, but wasn't built blind to any. Growth counted, self-limited or not, at any temperature that the paper tried, unless one foreign solid stayed favoured. The figures are rev-vdW-DF2's. Its new cases are too few for a pass. Of 6 processes that grew the metal, it grew it in 3, but all of those are just old cases with one more dose. In 6 that grew an oxide or a nitride, it grew no metal, but nothing else either. For 7 precursors, its temperatures of decomposition were a mean 219 K from the published ones (42% of the absolute temperature; +162 K with its sign), or 120 K (23%; +40 K) if their carbon can become graphite, against 85 K for guessing their median. Many of the published ones are only upper bounds, and one is disputed. On the old cases, which are no test of the changes, it grew the metal in 19 of the 24 that did (RPBE in 4, and rev-vdW-DF2 in 2 if every adsorbate crowds every other), and wrongly in 3 of the 11 that didn't. It was off by 78 K (16%; +58 K) in 18 lowest reported temperatures of growth, against 47 K for guessing, and by 267 K (50%; +255 K) in 8 of decomposition, or 126 K (24%; +37 K) with graphite, against 86 K. Temperatures outside 50 to 650 °C count as those ends, and without graphite 9 of the 15 precursors didn't decompose below 650 °C. Most of the processes that grew the metal burn the ligands of Ru, Rh or Ir, and none confirms the model's growth from a chloride, or of a silicide or an aluminide.", "Against the tabulated enthalpies of 26 whole reactions of 12 precursors (halides, carbonyls and RuO₄), for each molecule of precursor, the mean absolute error was 1.57 eV (47% of the mean size) in rev-vdW-DF2, 1.59 (47%) in r²SCAN+rVV10, 1.94 (57%) in optB88-vdW and 1.76 (52%) in RPBE. Every one was too far uphill in every method, so the methods' spread doesn't show this error. VASP repeated three of them in all but RPBE, and was a further 0.05 to 0.36 eV uphill (2% to 13% of the error). In rev-vdW-DF2, 93 differences between them of over 0.3 eV (5.1 on average) were 15% off, and 95% had the right sign. So rev-vdW-DF2 missed our pass mark (0.5 eV and 15%). For 3 that burn two precursors' ligands, the mean absolute error was 5.53 eV (8.9% of the mean size) in rev-vdW-DF2, 4.46 (7.1%) in r²SCAN+rVV10, 5.67 (9.1%) in optB88-vdW and 4.88 (7.8%) in RPBE. So rev-vdW-DF2 missed our pass mark (the same).", "Against 15 barriers of small molecules on Ru, Rh, Ir and NiAl, derived from measurements (three are those of functionals that match molecular beams, one of them RPBE), the mean absolute error was 0.41 eV (46% of the mean size) in rev-vdW-DF2, 0.50 (55%) in r²SCAN+rVV10, 0.35 (39%) in optB88-vdW and 0.16 (18%) in RPBE. On average rev-vdW-DF2 put the 7 from the gas 0.56 eV (77%) too low, the 5 splittings on the surface 0.29 eV (31%) too low and the 3 recombinations 0.28 eV (22%) too high. In rev-vdW-DF2, 29 differences between them of over 0.2 eV (0.87 on average) were 58% off, and 86% had the right sign. So rev-vdW-DF2 missed our pass mark (0.2 eV and 25%, with differences under 50% off and 85% right in sign). RPBE met it. Trends between faces are barely tested. No measured case had a halogen, a precursor or a large ligand, or was on Mo or a silicide.", "Against 9 binding energies of H, O and small molecules on Ru, Rh and Ir, derived from measurements, the mean absolute error was 0.33 eV (29% of the mean size) in rev-vdW-DF2, 0.49 (43%) in r²SCAN+rVV10, 0.33 (29%) in optB88-vdW and 0.29 (25%) in RPBE. In rev-vdW-DF2, all of them were too strong. RPBE's error is mostly that of NH₃ and two alkanes, which it binds too weakly or not at all. In rev-vdW-DF2, 7 differences between them of over 0.2 eV (0.61 on average) were 25% off, and 100% had the right sign. So rev-vdW-DF2 missed our pass mark (0.2 eV and 25%, with differences under 50% off and 85% right in sign). Trends between faces are barely tested. No measured case had a halogen, a precursor or a large ligand, or was on Mo or a compound."], "this_network": {"fragments": 28, "steps": {"with a saddle": 22, "with no saddle on their lowest proposed path": 3, "with an estimated top": 6, "dropped, since a fragment of theirs falls apart by itself": 7}, "layers": 6}, "how_steps_are_given": "Each functional's list is the reaction energy and the barrier (electronic, in eV), and log10 of the rate constant per second at 200, 300 and 400 °C. All are for the bare face, and count from reactants that lie apart, so crowding changes them. A rate is the constant times each reactant's coverage, and a landing's is for one site at its dose's pressure. The bonds and the prefactor are rev-vdW-DF2's, and the prefactor goes with the electronic barrier at 300 °C. The lists of fastest steps rank only scissions, chosen transfers and desorption, and not additions or most other reverse steps, which may be faster.", "cycle": {"simulation": "rev-vdW-DF2's at 350 °C", "outcome": "self-limited growth", "its last cycle's balance for each Mo atom, to two figures, without traces but with side reactions, which an endless supply of gas can make huge": "MoCl4(g) + 0.94 Si2H6(g) → Mo(s) + 0.24 SiHCl3(g) + 1.6 SiCl2(g) + 2.7 H2(g)", "doubt": "For its gases to leave at 350 °C, the model's crowding has to weaken their binding: SiCl2's by at least 4.1 eV. On a real face they may stay, or react in another way.", "route": "One closed route along that cycle's net flows, for one unit of Mo. Others run beside it, so its net reaction needn't be the balance.", "net": {"reaction": "MoCl4(g) + Si2H6(g) → Mo(s) + 2 SiCl2(g) + 3 H2(g)", "electronic energy, and free energy at 200, 300 and 400 °C with each gas at 1 bar, in eV": {"rev-vdW-DF2": [-0.04, -1.93, -2.28, -2.63], "r²SCAN+rVV10": [0.88, -1.01, -1.36, -1.71], "optB88-vdW": [0.17, -1.72, -2.07, -2.43], "RPBE": [0.41, -1.48, -1.83, -2.18]}, "agreement": "The functionals agree on the sign at 300 °C, where they differ by up to 0.92 eV, or 49% of its mean size.", "by_other_methods": {"about": "Enthalpy at 298 K, partly from measurement. The gases and the solid's free atoms are in each method, in Gaussians, with rev-vdW-DF2's vibrations. The atoms condense by their elements' measured enthalpies of sublimation (CRC Handbook, 2000), and a compound forms from its elements in rev-vdW-DF2. It has no spin–orbit coupling, whose lowering of a heavy atom would put deposition further downhill. No rate or simulation uses it. Against the tabulated enthalpies of 12 reductions of gaseous halides and oxides by H₂, the mean absolute error was 0.46 eV (20% of the mean size) in ωB97M-V, 0.55 (23%) in ωB97M(2) and 0.35 (15%) in CCSD(T). So ωB97M-V missed our pass mark (0.5 eV and 15%). On the 26 reactions by which the slabs' methods were checked, the mean absolute error was 0.72 eV (21% of the mean size) in ωB97M-V, 0.85 (25%) in ωB97M(2) and 0.32 (9.4%) in CCSD(T). On the 3 that burn ligands, the mean absolute error was 1.68 eV (2.7% of the mean size) in ωB97M-V, 1.68 (2.7%) in ωB97M(2) and 0.32 (2.1%) in CCSD(T) (on the 1 that gave a value). No scored case had Rh or Ir.", "enthalpy_at_25_°C_eV": {"CCSD(T)": -0.84, "ωB97M-V": -1.07, "ωB97M(2)": -0.62}}}, "doses": [{"dose": "MoCl4", "sum": "MoCl4(g) + 2 Si* → Mo(s) + 2 SiCl2(g)", "steps": [{"step": "MoCl4(g) → MoCl4*", "rev-vdW-DF2": [-5.97, 0.0, 3.7, 3.7, 3.6], "r²SCAN+rVV10": [-6.21, 0.0, 3.7, 3.7, 3.6], "optB88-vdW": [-5.9, 0.0, 3.7, 3.7, 3.6], "RPBE": [-3.86, 0.0, 3.7, 3.7, 3.6]}, {"step": "MoCl4* → MoCl2* + 2 Cl*, with no saddle by assumption", "note": "Many starts of MoCl4* fell apart as they relaxed on the learned potential PET-MAD, so the simulation lets it split and rejoin with no saddle, beside any path that has one. DFT didn't test that.", "reaction_energy_eV": {"rev-vdW-DF2": -2.31, "r²SCAN+rVV10": -2.4, "optB88-vdW": -2.25, "RPBE": -2.63}}, {"step": "MoCl2* → MoCl* + Cl*", "rev-vdW-DF2": [-0.35, 0.17, 11.2, 11.5, 11.7], "r²SCAN+rVV10": [-0.43, 0.12, 11.7, 11.9, 12.1], "optB88-vdW": [-0.35, 0.17, 11.2, 11.5, 11.7], "RPBE": [-0.48, 0.14, 11.5, 11.7, 11.9], "bonds_at_the_saddle": "Mo–Cl 2.72 Å", "log10_prefactor": 13.0}, {"step": "MoCl* → Mo* + Cl*", "rev-vdW-DF2": [-0.07, 0.25, 10.2, 10.7, 11.0], "r²SCAN+rVV10": [-0.05, 0.3, 9.7, 10.2, 10.6], "optB88-vdW": [-0.1, 0.22, 10.5, 10.9, 11.2], "RPBE": [-0.13, 0.24, 10.3, 10.8, 11.1], "bonds_at_the_saddle": "Mo–Cl 2.88 Å", "log10_prefactor": 12.9}, {"step": "2 Cl* + Si* → SiCl2(g)", "times": "2", "note": "No minimum was found for SiCl2*, whose pieces stand for it.", "rev-vdW-DF2": [6.45, 6.45, -50.6, -38.8, -30.5], "r²SCAN+rVV10": [7.23, 7.23, -58.9, -45.7, -36.4], "optB88-vdW": [6.33, 6.33, -49.3, -37.8, -29.7], "RPBE": [5.57, 5.57, -41.2, -31.1, -24.0], "log10_prefactor": 17.9}, {"step": "Mo* → Mo(s)", "reaction_energy_eV": {"rev-vdW-DF2": -0.52, "r²SCAN+rVV10": -0.58, "optB88-vdW": -0.5, "RPBE": -0.5}}]}, {"dose": "Si2H6", "sum": "Si2H6(g) → 3 H2(g) + 2 Si*", "steps": [{"step": "Si2H6(g) → Si2H6*", "rev-vdW-DF2": [-2.76, 0.0, 5.0, 5.0, 4.9], "r²SCAN+rVV10": [-3.17, 0.0, 5.0, 5.0, 4.9], "optB88-vdW": [-2.53, 0.0, 5.0, 5.0, 4.9], "RPBE": [-1.87, 0.0, 5.0, 5.0, 4.9]}, {"step": "Si2H6* → SiHSiH* + 4 H*, with no saddle by assumption", "note": "Many starts of Si2H6* fell apart as they relaxed on the learned potential PET-MAD, so the simulation lets it split and rejoin with no saddle, beside any path that has one. DFT didn't test that.", "reaction_energy_eV": {"rev-vdW-DF2": -3.93, "r²SCAN+rVV10": -4.36, "optB88-vdW": -3.76, "RPBE": -3.82}}, {"step": "SiHSiH* → 2 SiH*", "rev-vdW-DF2": [-0.26, 0.44, 8.2, 9.1, 9.7], "r²SCAN+rVV10": [-0.28, 0.53, 7.2, 8.2, 9.0], "optB88-vdW": [-0.25, 0.37, 8.9, 9.6, 10.1], "RPBE": [-0.16, 0.47, 7.8, 8.7, 9.4], "bonds_at_the_saddle": "Si–Si 4.04 Å", "log10_prefactor": 12.9}, {"step": "SiH* → Si* + H*", "times": "2", "rev-vdW-DF2": [-0.68, 0.03, 12.9, 12.9, 12.9], "r²SCAN+rVV10": [-0.74, 0.04, 12.7, 12.8, 12.8], "optB88-vdW": [-0.7, 0.03, 12.8, 12.9, 12.9], "RPBE": [-0.71, 0.03, 12.9, 12.9, 13.0], "bonds_at_the_saddle": "Si–H 1.81 Å", "log10_prefactor": 13.2}, {"step": "2 H* → H2*", "times": "3", "rev-vdW-DF2": [1.09, 1.13, 1.6, 3.8, 5.3], "r²SCAN+rVV10": [1.22, 1.23, 0.1, 2.6, 4.3], "optB88-vdW": [1.1, 1.15, 1.4, 3.6, 5.1], "RPBE": [1.1, 1.13, 1.5, 3.7, 5.2], "bonds_at_the_saddle": "H–H 1.11 Å", "log10_prefactor": 13.7}, {"step": "H2* → H2(g)", "times": "3", "rev-vdW-DF2": [0.44, 0.44, 10.3, 11.0, 11.5], "r²SCAN+rVV10": [0.57, 0.57, 8.9, 9.9, 10.5], "optB88-vdW": [0.41, 0.41, 10.6, 11.3, 11.8], "RPBE": [0.27, 0.27, 12.1, 12.5, 12.8], "log10_prefactor": 14.9}]}]}, "competing_reactions": {"fastest_steps_of_each_reactant_and_ligand": {"MoCl4*": [{"step": "MoCl4* → MoCl2* + 2 Cl*, with no saddle by assumption", "values": "as above"}, {"step": "MoCl4* → MoCl* + 3 Cl*", "note": "In DFT further bonds parted beyond its top. No minimum was found for MoCl3*, whose pieces stand for it.", "rev-vdW-DF2": [-2.66, 0.06, 11.8, 11.9, 12.0], "r²SCAN+rVV10": [-2.84, 0.05, 11.9, 12.0, 12.0], "optB88-vdW": [-2.6, 0.07, 11.7, 11.8, 11.9], "RPBE": [-3.11, 0.13, 11.1, 11.3, 11.5], "bonds_at_the_saddle": "Mo–Cl 2.65 Å", "log10_prefactor": 12.5}, {"step": "MoCl4* + Si* → MoCl* + SiCl* + 2 Cl*", "note": "No minimum was found for MoCl3*, whose pieces stand for it.", "rev-vdW-DF2": [-1.27, 1.41, -2.6, 0.0, 1.8], "r²SCAN+rVV10": [-1.31, 1.57, -4.3, -1.4, 0.7], "optB88-vdW": [-1.21, 1.43, -2.9, -0.2, 1.7], "RPBE": [-1.85, 1.31, -1.6, 0.8, 2.6], "bonds_at_the_saddle": "Mo–Cl 4.26 Å, Cl–Si 2.33 Å", "log10_prefactor": 12.4}, {"step": "MoCl4* → MoCl4(g)", "rev-vdW-DF2": [5.97, 5.97, -44.8, -33.9, -26.3], "r²SCAN+rVV10": [6.21, 6.21, -47.5, -36.1, -28.2], "optB88-vdW": [5.9, 5.9, -44.1, -33.3, -25.8], "RPBE": [3.86, 3.86, -22.4, -15.4, -10.5], "log10_prefactor": 18.5}], "Si2H6*": [{"step": "Si2H6* → SiHSiH* + 4 H*, with no saddle by assumption", "values": "as above"}, {"step": "Si2H6* → Si2H6(g)", "rev-vdW-DF2": [2.76, 2.76, -13.0, -7.8, -4.2], "r²SCAN+rVV10": [3.17, 3.17, -17.4, -11.4, -7.3], "optB88-vdW": [2.53, 2.53, -10.5, -5.7, -2.4], "RPBE": [1.87, 1.87, -3.5, 0.1, 2.5], "log10_prefactor": 16.5}]}, "the_precursor_alone": {"about": "One dose and purge of the precursor on the clean face at 400 °C, in rev-vdW-DF2's simulation.", "gases_given_off_less_taken_up_per_nm2": {"MoCl4(g)": -2.7, "MoCl3(g)": 0.024}, "left_on_each_nm2": {"Cl*": 11}, "one_of_its_routes": "MoCl4(g) → Mo(s) + 4 Cl*", "steps": [{"step": "MoCl4(g) → MoCl4*", "values": "as above"}, {"step": "MoCl4* → MoCl2* + 2 Cl*, with no saddle by assumption", "values": "as above"}, {"step": "MoCl2* → MoCl* + Cl*", "values": "as above"}, {"step": "MoCl* → Mo* + Cl*", "values": "as above"}, {"step": "Mo* → Mo(s)", "values": "as above"}]}, "by_thermodynamics": {"about": "Each reactant's most favourable overall reaction by itself or with the film, whatever its rate, among the calculated solids and this network's gases, by rev-vdW-DF2's free energy at 300 °C.", "MoCl4": {"reaction": "Mo(s) + MoCl4(g) → 2 MoCl2(s)", "electronic energy, and free energy at 200, 300 and 400 °C with each gas at 1 bar, in eV": {"rev-vdW-DF2": [-2.56, -1.34, -1.11, -0.87], "r²SCAN+rVV10": [-2.52, -1.3, -1.07, -0.83], "optB88-vdW": [-2.7, -1.48, -1.25, -1.01], "RPBE": [-1.09, 0.12, 0.36, 0.59]}, "agreement": "The functionals disagree on the sign at 300 °C, where they differ by up to 1.61 eV, or 170% of its mean size."}, "Si2H6": {"reaction": "6 Mo(s) + Si2H6(g) → 2 Mo3Si(s) + 3 H2(g)", "electronic energy, and free energy at 200, 300 and 400 °C with each gas at 1 bar, in eV": {"rev-vdW-DF2": [-2.99, -3.95, -4.12, -4.3], "r²SCAN+rVV10": [-3.22, -4.17, -4.35, -4.53], "optB88-vdW": [-2.51, -3.47, -3.64, -3.82], "RPBE": [-2.61, -3.56, -3.74, -3.92]}, "agreement": "The functionals agree on the sign at 300 °C, where they differ by up to 0.71 eV, or 18% of its mean size."}}, "decomposition_in_the_gas": {"method": "Single points in Gaussian bases in our DFT code, on PBE0-D3(BJ) structures, for the single steps that a search with the learned potential OrbMol-v2 found likeliest. Saddles have transition-state theory's rates, and bonds that break without one a ceiling, from rejoining at every collision. The rates are for 10 Pa of the vapour in 100 Pa of N2, and are forward ones alone, so less is lost where the products rejoin. Surfaces, chains and routes of several steps aren't counted, and can be far faster. Against 5 measured rates of silanes' and aluminium alkyls' eliminations at high pressure, the rates were off by a mean factor of 18.1 in ωB97M-V, 19.8 in PBE0-D3(BJ) and 86.0 in r²SCAN-D4. As free-energy barriers, in ωB97M-V, 8 differences between them of over 0.2 eV (0.68 on average) were 29% off, and 100% had the right sign. So ωB97M-V missed our pass mark (tenfold, with differences under 50% off and 85% right in sign). No transition metal's rate was checked, nor the slowing at low pressure. These rates aren't in the simulation.", "MoCl4": {"fastest_at_400_°C": "MoCl4 → MoCl3 + Cl", "log10 of a ceiling on the calculated channels' forward rate per second at 200, 300 and 400 °C": {"ωB97M-V": [-19.1, -13.3, -9.4], "PBE0-D3(BJ)": [-20.2, -14.2, -10.2], "r²SCAN-D4": [-22.6, -16.1, -11.7], "ωB97M(2)": [-20.0, -14.1, -10.0], "CCSD(T)": [-18.8, -13.1, -9.2]}}, "Si2H6": {"fastest_at_400_°C": "Si2H6 → SiH4 + SiH2", "doubts": ["Some of these results are doubtful; see the notes after them."], "log10 of the calculated channels' forward rate per second at 200, 300 and 400 °C": {"ωB97M-V": [-7.6, -3.8, -1.2], "PBE0-D3(BJ)": [-9.8, -5.4, -2.5], "r²SCAN-D4": [-9.9, -5.5, -2.6], "ωB97M(2)": [-8.0, -4.1, -1.5], "CCSD(T)": [-8.0, -4.1, -1.5]}, "notes_on_the_results": {"doubts": ["This molecule is one of the check's. At 327 °C and high pressure, ωB97M-V's rate for single molecules is 25 times too fast."]}}}}, "simulated_growth": {"about": "Simulated every 25 °C. Growth is the metal's atoms a nm² in the last cycle, and counts from 0.15. It's unlimited, as in chemical vapour deposition, if it's over 30 or if a dose of the precursor by itself still deposits over a quarter as much after 200 to 1,900 s of it, on the shared steps, which lack any traps or routes that this cycle's add. That deposit may then still be changing, by tenfold or more. What one reactant deposits otherwise is named at about that share, and etching is a net loss of the metal. Such rates assume an endless supply of gas. Self-limited growth needn't be saturated, since the cycle may clear the residues that stop a reactant by itself. A window is where growth is self-limited, the metal's share of the deposit is within 9 at.% of the film's, the precursor doesn't go on depositing with its residues, and no foreign solid is named. One is named only if it's favoured at the end of every dose (in unlimited growth, of the precursor's), among the elements and the incomplete set of compounds, nearly all binary, that were calculated. The face also has to hold over one atom a nm² of each of its foreign elements, even if only in whole ligands, so a solid may be favoured within a window too. Of several, the one that gains most for each of its atoms is named, though another may be more stable. All four functionals put every checked deposition from a halide, a carbonyl or RuO4 too far uphill, by about half of its enthalpy's mean size, so a lack of growth, or etching, may be false even where they agree.", "doubt": "In the model all sites are alike, and each fragment and top has the best place that was found, so on this face every site can act as the step's edge, and the terraces have no paths of their own. MoCl3 leaves as fast as its vapour pressure in the model allows at 350 to 375 °C in r²SCAN+rVV10. That rate is an upper bound, and the pressure can be several powers of ten off, so any etching, onset or end of growth there is unsure.", "rev-vdW-DF2": {"outcomes": {"50 °C": "self-limited growth, with solid MoSi2 favoured", "75 °C": "self-limited growth, with solid Mo5Si3 favoured", "100 to 125 °C": "self-limited growth, with solid Mo3Si favoured", "150 °C": "self-limited growth, with solid Mo5Si3 favoured", "175 to 275 °C": "self-limited growth, with solid Mo3Si favoured", "300 to 650 °C": "self-limited growth"}, "°C": [100, 150, 200, 250, 300, 350, 400], "Mo in a cycle": [8.5, 8.6, 7.5, 7.3, 7.4, 7.6, 7.9], "Mo from the precursor alone": [0, 0, 0, 0, 0, 0, -0.0061]}, "r²SCAN+rVV10": {"outcomes": {"50 to 100 °C": "self-limited growth, with solid MoSi2 favoured", "125 to 275 °C": "self-limited growth, with solid Mo5Si3 favoured", "300 to 400 °C": "self-limited growth, with solid Mo3Si favoured", "425 to 575 °C": "self-limited growth", "600 to 650 °C": "etching"}, "°C": [100, 150, 200, 250, 300, 350, 400], "Mo in a cycle": [6.0, 8.5, 8.7, 7.9, 7.3, 7.3, 7.3], "Mo from the precursor alone": [0, 0, 0, 0, 0, 0, 0]}, "optB88-vdW": {"outcomes": {"50 °C": "self-limited growth, with solid MoSi2 favoured", "75 °C": "self-limited growth, with solid Mo5Si3 favoured", "100 °C": "self-limited growth, with solid Mo3Si favoured", "125 °C": "self-limited growth, with solid Mo5Si3 favoured", "150 to 225 °C": "self-limited growth, with solid Mo3Si favoured", "250 to 650 °C": "self-limited growth"}, "°C": [100, 150, 200, 250, 300, 350, 400], "Mo in a cycle": [8.9, 8.4, 7.4, 7.4, 7.5, 7.8, 7.9], "Mo from the precursor alone": [0, 0, 0, 0, 0, 0, -0.013]}, "RPBE": {"outcomes": {"50 to 250 °C": "self-limited growth, with solid Mo3Si favoured", "275 to 425 °C": "self-limited growth", "450 to 650 °C": "etching"}, "°C": [100, 150, 200, 250, 300, 350, 400], "Mo in a cycle": [8.3, 6.6, 6.4, 6.4, 6.3, 6.0, 5.0], "Mo from the precursor alone": [0, 0, 0, -0.013, -0.1, -0.55, -2.3]}, "rev-vdW-DF2, if every adsorbate crowds every other": {"50 °C": "no growth of Mo, with solid MoSi2 favoured", "75 to 100 °C": "self-limited growth, with solid MoSi2 favoured", "125 to 650 °C": "self-limited growth"}, "rev-vdW-DF2, if a metal atom can join or leave the film with one halogen, as at a kink": {"50 °C": "self-limited growth, with solid MoSi2 favoured", "75 to 250 °C": "self-limited growth, with solid Mo3Si favoured", "275 to 650 °C": "self-limited growth"}}, "one_simulated_cycle": {"about": "Cycle 3 of rev-vdW-DF2's simulation at 350 °C, on each nm². Only the largest amounts are given.", "doses": [{"dose": "MoCl4", "gases_given_off_less_taken_up": {"SiCl2(g)": 9.6, "MoCl4(g)": -7.6, "MoCl3(g)": 0.008}, "left_after_its_purge": {"Cl*": 11, "SiCl*": 6.7, "Si*": 0.095}}, {"dose": "Si2H6", "gases_given_off_less_taken_up": {"H2(g)": 21, "Si2H6(g)": -7.2, "SiCl2(g)": 2.9, "SiHCl3(g)": 1.9}, "left_after_its_purge": {"Si*": 16, "Cl*": 6.1}}]}, "simulated_window_up_to_400_°C": {"rev-vdW-DF2": "300 to 400 °C", "r²SCAN+rVV10": "none", "optB88-vdW": "250 to 400 °C", "RPBE": "275 to 400 °C", "agreement": "The functionals disagree on whether there is one.", "rev-vdW-DF2, if every adsorbate crowds every other": "125 to 400 °C", "rev-vdW-DF2, if a metal atom can join or leave the film with one halogen, as at a kink": "275 to 400 °C", "caveat": "Within rev-vdW-DF2's window, a long dose of the precursor by itself favours solid MoCl2. It might go on decomposing on that solid, which the model can't show, so a real window may end far lower.", "solids_within_a_cycle": "At 350 °C rev-vdW-DF2 favours solid MoCl2 after MoCl4, by 0.06 eV an atom; and MoSi2 after Si2H6, by 1.06 eV an atom. The model keeps such atoms on top, for another dose to remove, so a real film may be less pure, or that solid.", "self-limited growth, without the window's other conditions": {"rev-vdW-DF2": "50 to 400 °C", "r²SCAN+rVV10": "50 to 400 °C", "optB88-vdW": "50 to 400 °C", "RPBE": "50 to 400 °C"}}}